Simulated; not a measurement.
{"formula": "Sr2La6Cu3TiO16", "space_group": "Cmmm", "property": "relaxed structure and formation energy", "method": {"name": "r²SCAN+U (U = 3 eV on Cu and 1.4 eV on Ti)", "program": "dft", "known_error": "On oxides, oxysalts and halides of mono- and divalent Cu in our tests, each left out of the fit of its elements' energies, it missed measured formation enthalpies by 0.02 eV per atom on average. Its competing phases and elements may have used any of our builds. Put on one zero, their energies agreed within 0.13 meV per atom in nine of ten, but about one magnetic run in fifty ended in another state."}, "notes": ["A learned potential took the relaxation's first steps, and DFT finished it. No distortion of lower symmetry was looked for, except any that an order of spins or orbitals brings, so the crystal may be unstable against one.", "The hull is built from a list of measured and predicted phases of these elements, in the same method. Most of those were relaxed by a learned potential and then loosely by DFT, which in a few left the potential's cell as it was.", "The energies of the metals with a U, and of O₂, F₂ and Cl₂, each have a shift that is fitted to measured formation enthalpies.", "A label such as La1 counts that element's sites, in the structure's order.", "The formation energy is relative to fcc Sr (ferromagnetic in r²SCAN, unlike the real metal; the moments lower that metal by about 8 meV per Sr atom), double hcp La, Cu's fitted energy, Ti's fitted energy and O₂'s fitted energy.", "Our list of phases has no other structure of this formula, so none was compared.", "The relaxed crystal is itself among the listed phases, one from the Materials Project.", "Its gap is called direct or indirect in the zone of the magnetic cell, which is twice as large as the crystal's primitive cell and folds its bands.", "In our tests on ten oxides and oxychlorides of divalent Cu, the gap in r²SCAN with a U missed measured ones by 0.4 eV on average, and was from 1.0 too narrow to 0.4 too wide.", "r²SCAN+U can choose the wrong magnetic order, or give one to a crystal that really has none."], "caution": "Some of these results are doubtful; see the notes after them.", "values": {"formation_energy_eV_per_atom": -3.029, "energy_above_hull_meV_per_atom": 23, "band_gap_eV": 1.96, "gap_is_direct": true, "least_direct_gap_eV": 1.96, "density_g_per_cm3": 6.55, "volume_Å3_per_atom": 13.6, "magnetic_order": "antiferromagnetic", "kind_of_order_is_decided_in_this_method": true, "net_moment_μB_per_formula_unit": 0.0, "dimensions_of_bonding": 3, "is_polar": false, "nearest_neighbours_Å": {"Ti–O": 1.9, "Cu–O": 1.91, "La–O": 2.29, "Sr–O": 2.6}, "neighbours": {"Sr": "9 O at 2.60 to 2.85 Å", "La1 and La2": "9 O (1 at 2.29 to 2.33 and 8 at 2.61 to 2.77 Å)", "Cu1 and Cu2": "6 O (4 at 1.91 to 1.92 and 2 at 2.39 to 2.42 Å) [CuO₆ octahedron, uneven bonds]", "Ti": "6 O (4 at 1.90 and 2 at 2.06 Å) [TiO₆ octahedron]", "O1": "1 Ti at 2.06 Å, 3 Sr (1 at 2.60 and 2 at 2.71 Å) and 2 La at 2.77 Å", "O2": "5 La (1 at 2.33, 2 at 2.69 and 2 at 2.76 Å) and 1 Cu at 2.39 Å", "O3": "4 La (1 at 2.29, 1 at 2.67 and 2 at 2.76 Å), 1 Cu at 2.42 Å and 1 Sr at 2.85 Å", "O4": "2 Cu at 1.91 and 1.92 Å (180° apart) and 4 La (2 at 2.61 and 2 at 2.63 Å)", "O5": "1 Ti at 1.90 Å, 1 Cu at 1.91 Å (Ti–O–Cu 178°), 2 La at 2.66 Å and 2 Sr at 2.69 Å"}, "shortest_distances_of_other_pairs_Å": {"La–Cu": 3.21, "Sr–Cu": 3.27, "Sr–Ti": 3.29, "La–Ti": 3.32, "La–La": 3.62, "Sr–Sr": 3.75, "Cu–Ti": 3.81, "Cu–Cu": 3.83, "Sr–La": 3.86}, "lowest_mixture_of_other_formulas": [{"formula": "La2CuO4", "space_group": "I4/mmm", "share_of_atoms": 0.75, "formation_energy_eV_per_atom": -2.946, "structure_is_from": "the Materials Project"}, {"formula": "Sr2TiO4", "space_group": "I4/mmm", "share_of_atoms": 0.25, "formation_energy_eV_per_atom": -3.37, "structure_is_from": "the Materials Project"}], "energy_above_that_mixture_meV_per_atom": 23}, "structure": {"cell": {"a": 5.398, "b": 13.07, "c": 10.796}, "sites": [["Sr", "4i", 0, 0.1435, 0], ["La", "4j", 0, 0.1385, 0.5], ["La", "8n", 0, 0.36, 0.2561], ["Cu", "2c", 0.5, 0, 0.5], ["Cu", "4k", 0, 0, 0.2486], ["Ti", "2b", 0.5, 0, 0], ["O", "4i", 0, 0.3422, 0], ["O", "4j", 0, 0.3169, 0.5], ["O", "8n", 0, 0.1851, 0.259], ["O", "8o", 0.2494, 0, 0.375], ["O", "8o", 0.2543, 0, 0.1261]], "relaxed_in": "r²SCAN+U (U = 3 eV on Cu and 1.4 eV on Ti)", "before_relaxation": {"source": "a calculated one from the Materials Project", "space_group": "Cmmm", "cell": {"a": 5.44, "b": 13.089, "c": 10.868}, "sites": [["Sr", "4i", 0, 0.1443, 0], ["La", "4j", 0, 0.139, 0.5], ["La", "8n", 0, 0.3592, 0.2567], ["Cu", "2c", 0.5, 0, 0.5], ["Cu", "4k", 0, 0, 0.2492], ["Ti", "2b", 0.5, 0, 0], ["O", "4i", 0, 0.3415, 0], ["O", "4j", 0, 0.316, 0.5], ["O", "8n", 0, 0.1867, 0.2557], ["O", "8o", 0.2485, 0, 0.3747], ["O", "8o", 0.2547, 0, 0.127]]}}, "notes_on_the_results": {"notes": ["Through its 9 O, Sr shares faces with 1 Sr, 4 La, 2 Cu and 2 Ti, edges with 2 Sr and 2 La, and corners with 2 Sr, 6 La and 1 Ti. Through its 9 O, La1 shares faces with 5 La and 4 Cu, edges with 4 La, and corners with 2 Sr, 6 La and 1 Cu. Through its 9 O, La2 shares faces with 2 Sr, 3 La, 3 Cu and 1 Ti, edges with 1 Sr and 3 La, and corners with 2 Sr, 6 La and 1 Cu. Through its 6 O, Cu1 shares faces with 8 La, and corners with 2 La and 4 Cu (Cu–O–Cu 180°). Through its 6 O, Cu2 shares faces with 2 Sr and 6 La, and corners with 2 La, 2 Cu (Cu–O–Cu 180°) and 2 Ti. Through its 6 O, Ti shares faces with 4 Sr and 4 La, and corners with 2 Sr and 4 Cu.", "Occupations of the d shells' natural orbitals, out of 1 for each spin, with U = 3 eV on Cu and 1.4 eV on Ti: Cu1, majority 1.00, 0.99 × 2, 0.98, 0.97 and minority 1.00, 0.99 × 2, 0.98, 0.41; Cu2, majority 1.00 × 2, 0.99 × 2, 0.98 and minority 1.00, 0.99 × 2, 0.98, 0.38; Ti, 0.30, 0.29, 0.19, 0.18, 0.17 in both spins.", "The electrons with a U may settle in several states, and this is the lowest that a search found in this cell."]}, "run_times": {"relaxation_and_ground_state": ["The learned potential PET-MAD, first guess at the structure, which DFT may not use (28 atoms): 17 s on 4 vCPUs (AMD EPYC).", "r²SCAN+U single point, 24 runs (spin-polarised): from 13 s (28 atoms, 45 k-points) to 1.7 min (56 atoms, 54 k-points, light settings) on 16 vCPUs (AMD EPYC), summing to 16 min.", "r²SCAN+U single point (28 atoms, 72 k-points, light settings): 28 s on 4 vCPUs (AMD EPYC).", "r²SCAN+U search for the lowest filling of the orbitals (28 atoms, 12 k-points, spin-polarised, light settings): 44 s on 4 vCPUs (AMD EPYC).", "r²SCAN+U search for the lowest filling of the orbitals (56 atoms, 9 k-points, spin-polarised, light settings): 33 s on 16 vCPUs (AMD EPYC).", "r²SCAN+U relaxation, 3 runs (spin-polarised, 6 steps): from 26 s (28 atoms, 45 k-points) to 59 s (56 atoms, 24 k-points) on 16 vCPUs (AMD EPYC), summing to 2.3 min.", "r²SCAN+U single point with band energies, 2 runs (56 atoms, 80 k-points, spin-polarised): 72 s (bands at 5 k-points) and 1.7 min (bands at 36 k-points) on 16 vCPUs (AMD EPYC).", "Together these used 5.9 vCPU-hours."]}}